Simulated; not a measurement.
{"formula": "AgBS2", "space_group": "I-42d", "property": "large polarons", "method": {"name": "r²SCAN, by Fröhlich's model and Feynman's solution of it, from the band masses, the Born charges and the vibrations at Γ", "program": "dft", "known_error": "In our tests on six simple semiconductors and halides, the electrons' coupling lay within 20% of the value that follows from measurements in five (listed by Devreese, arXiv:cond-mat/0004497) and was half of it in CuCl (whose measured phonon we took from memory), and holes, edges of d or f bands and compounds of Pb, Bi or Po weren't tested."}, "notes": ["Masses are in electron masses, at the polar phonons' energy from each band edge, and α is the Fröhlich coupling. The model leaves out short-range forces, which can trap a carrier whatever its α.", "Here k is in the reciprocal vectors of the cell that is given.", "The remaining notes are on the crystal's structure and ground state.", "r²SCAN puts Cu's and Ag's filled d levels too high, so such a compound's gap is typically 0.6 to 1.1 eV too narrow, and can close."], "structure": {"cell": {"a": 5.499, "c": 8.539}, "sites": [["Ag", "4a", 0, 0, 0], ["B", "4b", 0, 0, 0.5], ["S", "8d", 0.3397, 0.25, 0.125]], "relaxed_in": "r²SCAN", "starting_structure": "a calculated one from the Alexandria database"}, "values": {"electron_frohlich_coupling": 0.412, "electron_polaron_binding_meV": 18, "electron_polaron_mass_m_e": 0.4, "hole_frohlich_coupling": null, "hole_polaron_binding_meV": null, "hole_polaron_mass_m_e": null, "mean_longitudinal_polar_phonon_meV": 43}, "ground_state": {"method": "r²SCAN", "program": "dft", "energy_above_hull_meV_per_atom": 44, "magnetic_order": "none"}, "notes_on_the_results": {"notes": ["ε∞ is 7.04 and ε₀ is 9.38, and 1/ε∞ − 1/ε₀, as a mean over directions, is 0.0356. The longitudinal polar modes that screen most lie between 18 and 84 meV. One mean stands for them only roughly.", "Electrons, at Γ: the conductivity mass is 0.38, and α uses ⟨√m⟩² = 0.38. Summed over the polar modes, α is 0.41, and with a mean phonon of 43 meV the length √(ħ/2mω) is 15.3 Å. The polaron is bound by 18.0 meV, and its mass is 0.40.", "Holes, at a point near k = (0.64, 0, 0): the conductivity mass is 0.89, and α uses ⟨√m⟩² = 0.94. Summed over the polar modes, α is 0.65, and with a mean phonon of 44 meV the length √(ħ/2mω) is 9.7 Å. The polaron is bound by 28.6 meV, and its mass is 1.0. None of these numbers for the holes counts as a value, since in r²SCAN another valley at a point near k = (0.45, 0, 0.43), or a flat stretch of the band, lies within 0.05 eV of their edge, and the model leaves that out.", "The remaining notes are on the crystal's structure and ground state.", "The crystal lies 44 meV per atom above another structure of this formula, one built by analogy with a form of NaBS₂, in space group R3c."]}, "run_times": {"this_property": ["r²SCAN DFPT Γ-point phonons, permittivity and Born charges with their ground state (8 atoms, 5×5×5 k-mesh, further k-points of its own for the field's response): 11 s on 16 vCPUs (AMD EPYC).", "r²SCAN single point with band energies, 6 runs (8 atoms, 75 k-points): from 6 s (bands at 1 k-point) to 14 s (bands at 99 k-points) on 4 vCPUs (AMD EPYC), summing to 49 s.", "Together these used 6.2 vCPU-minutes."]}}